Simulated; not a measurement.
{"material": "amorphous SiO₂/largely crystalline HfO₂ with an oxide layer of 75% La and 25% Zr", "family": "dipole layers between amorphous silica and largely crystalline hafnia", "design": {"dopant": "La", "codopant": "Zr", "share": 25}, "added_cations_1e14_per_cm2": {"La": 5.44, "Zr": 1.81}, "method": "Learned potentials made this structure. NEP89 quenched the two films, and PET-MAD relaxed them, and then, with every mass set to 25 u, melted the middle of the stack at 5000 K, held it at 3200 K for 4.5 ps, cooled it to 1400 K in 9 ps and then to 100 K, and relaxed it. r²SCAN at 500 eV (PAW, Γ point, dipole correction) then relaxed it for up to 12 steps, towards 0.12 eV/Å. Atoms tagged 0 stayed where the potentials put them, and those tagged 2 moved as one body. The undoped stacks' and crystalline oxides' values were calculated beforehand in the DFT code, with the same PAW files. A threshold shift is the vacuum step of a blank, which is the same stack with a layer of HfO₂, less this stack's.", "check_against_measurements": "This method missed its check: for six elements, differences between mean shifts were 0.32 V off, where 0.25 was allowed and predicting no change gives 0.44. That supports a large change's direction, and not its size. The other quantities are unchecked. No measured shift was compared for Zr.", "limits": "There is no silicon channel, gate metal or fixed charge, and the layer was put at the interface by hand. The potentials have no explicit long-range electrostatics. PET-MAD's energies favour large dipoles more than r²SCAN's do, so it probably exaggerates differences between layers. The slab's free faces can set its gap. The melt's height is fixed by an assumed volume for each oxide, which the added thickness mostly repeats.", "note": "This is one small glass. Its step scatters from glass to glass by 0.6 to 1.2 V, depending on the layer, so only the mean of many is a prediction. A state's shares are as the DFT code divides it among the atoms, and another division would give other shares.", "zero_of_the_shifts": "The blank only adds HfO₂ to HfO₂, which should shift nothing, yet its vacuum step lies 0.26 ± 0.05 V from that of the stack with no layer, for an unknown cause. So the zero of these shifts is unsure by about that much, and those from the blank were mostly more negative than the measured ones.", "threshold_shift_of_all_cells_V": {"mean": -0.582, "standard_error": 0.071, "cells": 128, "mean_from_the_stack_with_no_layer": -0.317}, "r2SCAN": {"vacuum_step_hafnia_less_silica_eV": -1.105, "slab_gap_eV": 4.048, "highest_filled_state_shares": {"Si": 0.01, "O": 0.95, "Hf": 0.0, "La": 0.03, "Zr": 0.01}, "lowest_empty_state_shares": {"Si": 0.0, "O": 0.39, "Hf": 0.6, "La": 0.0, "Zr": 0.0}, "threshold_shift_V": 0.253, "largest_force_left_eV_per_angstrom": 0.115, "dopants": {"La": {"effective_coordination_number": 4.84, "oxygen_bond_angstrom": 2.421, "share_of_its_oxygens_on_Si": 0.3, "share_of_its_oxygens_on_Hf": 0.5}, "Zr": {"effective_coordination_number": 4.97, "oxygen_bond_angstrom": 2.058, "share_of_its_oxygens_on_Si": 0.09, "share_of_its_oxygens_on_Hf": 0.55}}, "Si_O_Si_bridges": 45, "oxygens_on_one_Si": 6, "O_O_bonds": 0}, "structure_from_the_learned_potentials": {"cell_angstrom": [10.5, 10.5, 30.0], "elements": "Si O Si O O O O O O Si O O O O Si Si O Si O Si O O O O Si O Si Si O O Si O O Si Si Si O O O Si O Si O O O Si Si Si Si O O O O O O O O O O O Si Si O O Si O O Si O O O O O O O Hf Hf O O Hf O O O Hf O O Hf O Hf O O Hf O Hf O O Hf Hf O O Hf O O Hf O O O O Hf Hf Hf O O O O O Hf O Hf O O O O O O O O Hf Hf O O O Hf Hf Hf O O O O O O Hf Hf O La O O O La O O O O La O Zr O La O O O Zr La O La", "tags": "000101000011010100011110011110011111011001010010000110010001110111100011112121111121212121212111112212112121222211122122222112111221221212221222111111111111111111111", "positions_angstrom": [[9.522, 5.212, 6.696], [1.116, 10.161, 7.906], [8.882, 2.516, 6.689], [1.293, 0.06, 12.324], [2.77, 6.05, 5.863], [8.543, 2.954, 12.766], [8.828, 3.955, 5.912], [6.67, 3.954, 9.262], [2.35, 8.626, 5.981], [1.227, 9.735, 6.317], [9.753, 5.346, 12.771], [9.825, 1.439, 15.008], [7.623, 1.512, 6.422], [4.36, 8.338, 10.279], [9.323, 7.994, 6.636], [3.395, 4.425, 9.458], [2.025, 3.406, 5.601], [4.542, 7.228, 9.146], [2.175, 1.933, 7.652], [2.609, 0.594, 11.666], [8.597, 1.102, 10.85], [0.168, 1.357, 9.359], [2.986, 2.128, 12.091], [5.944, 7.46, 8.328], [6.15, 8.318, 6.948], [3.894, 10.055, 12.165], [9.02, 5.74, 11.395], [9.38, 8.081, 9.684], [2.667, 0.583, 10.011], [8.635, 5.38, 8.063], [1.447, 2.0, 6.194], [8.438, 8.443, 12.968], [6.327, 2.301, 11.186], [7.451, 7.945, 11.835], [9.837, 3.8, 13.341], [2.262, 3.595, 12.097], [1.71, 0.561, 5.474], [4.285, 3.106, 9.703], [5.936, 8.468, 12.349], [3.375, 7.465, 6.432], [9.518, 6.581, 5.853], [7.667, 1.807, 11.967], [7.717, 8.217, 6.528], [4.293, 5.756, 9.78], [3.365, 7.484, 8.057], [2.111, 4.739, 6.577], [3.521, 6.084, 13.727], [8.258, 4.146, 9.039], [6.875, 0.624, 7.588], [3.033, 4.495, 7.873], [9.944, 7.774, 8.142], [7.222, 0.796, 13.116], [0.778, 3.308, 12.744], [5.924, 9.937, 7.04], [8.842, 2.826, 8.287], [9.994, 9.524, 10.058], [4.935, 7.755, 5.976], [0.576, 4.932, 7.076], [10.242, 9.147, 5.947], [9.908, 6.849, 10.6], [9.326, 0.427, 9.572], [5.811, 2.671, 9.698], [5.98, 1.523, 8.58], [7.824, 8.304, 10.256], [4.356, 8.476, 11.866], [8.94, 4.407, 10.468], [2.396, 6.317, 14.852], [1.67, 0.915, 8.804], [10.326, 1.927, 6.317], [8.086, 10.448, 8.433], [2.192, 4.203, 10.549], [3.553, 7.312, 12.606], [0.59, 8.778, 15.049], [4.981, 8.619, 20.671], [1.475, 4.698, 24.522], [3.287, 9.694, 20.414], [8.481, 6.143, 22.992], [4.972, 1.703, 14.653], [1.553, 8.592, 20.642], [10.354, 9.68, 20.58], [9.686, 4.047, 14.926], [1.546, 0.568, 20.846], [6.724, 2.307, 22.516], [1.569, 1.761, 19.08], [1.469, 2.254, 24.459], [3.333, 0.485, 18.812], [3.224, 3.55, 24.098], [8.383, 6.952, 16.799], [6.725, 3.557, 24.102], [10.409, 2.968, 18.724], [4.978, 9.948, 24.518], [3.215, 4.355, 20.442], [10.222, 7.55, 22.501], [10.248, 4.397, 20.332], [10.284, 0.416, 19.02], [4.95, 6.845, 17.218], [8.42, 6.857, 18.74], [4.899, 1.911, 18.839], [6.728, 10.277, 22.705], [8.481, 9.955, 24.516], [8.674, 1.656, 19.06], [3.228, 5.021, 22.706], [6.919, 8.292, 19.142], [6.581, 9.864, 20.433], [10.225, 10.276, 22.695], [5.439, 2.822, 17.224], [3.223, 2.3, 22.51], [8.513, 5.753, 20.872], [4.979, 0.891, 22.996], [10.228, 8.804, 24.084], [1.476, 0.888, 22.984], [10.217, 2.304, 22.505], [6.697, 5.642, 18.958], [5.144, 3.337, 20.26], [8.467, 0.176, 20.865], [8.477, 2.262, 24.468], [4.979, 6.139, 22.995], [8.338, 3.25, 20.241], [3.23, 8.802, 24.088], [6.739, 7.555, 22.51], [3.232, 7.548, 22.506], [3.23, 10.273, 22.698], [4.972, 4.7, 24.526], [4.965, 5.795, 20.902], [3.209, 5.717, 18.958], [1.478, 7.507, 24.454], [6.747, 0.805, 18.952], [0.024, 2.683, 16.426], [6.76, 4.55, 20.583], [8.488, 7.511, 24.467], [6.728, 5.028, 22.713], [1.484, 3.301, 20.602], [8.476, 0.895, 22.99], [1.478, 6.134, 22.988], [4.987, 7.096, 19.198], [4.971, 2.257, 24.472], [6.734, 10.112, 15.395], [4.984, 7.508, 24.465], [8.478, 4.705, 24.523], [10.227, 5.022, 22.702], [1.436, 5.75, 20.867], [6.734, 8.805, 24.094], [10.224, 3.551, 24.094], [1.479, 9.948, 24.509], [3.584, 4.721, 16.658], [1.308, 7.45, 17.293], [4.922, 5.921, 14.522], [4.966, 0.611, 20.847], [7.144, 2.033, 15.468], [8.566, 2.292, 17.218], [3.12, 4.673, 12.944], [7.525, 6.295, 11.748], [1.363, 4.252, 16.449], [6.236, 7.672, 15.619], [3.273, 8.305, 18.878], [5.324, 10.485, 14.024], [9.824, 8.169, 19.436], [9.944, 10.141, 13.622], [4.211, 9.132, 15.037], [10.222, 5.676, 18.816], [3.145, 3.087, 18.75], [1.449, 7.098, 19.213], [2.295, 9.369, 16.336], [1.408, 1.364, 17.058], [0.156, 6.412, 15.607]]}, "structure_after_r2SCAN": {"cell_angstrom": [10.5, 10.5, 30.0], "elements": "Si O Si O O O O O O Si O O O O Si Si O Si O Si O O O O Si O Si Si O O Si O O Si Si Si O O O Si O Si O O O Si Si Si Si O O O O O O O O O O O Si Si O O Si O O Si O O O O O O O Hf Hf O O Hf O O O Hf O O Hf O Hf O O Hf O Hf O O Hf Hf O O Hf O O Hf O O O O Hf Hf Hf O O O O O Hf O Hf O O O O O O O O Hf Hf O O O Hf Hf Hf O O O O O O Hf Hf O La O O O La O O O O La O Zr O La O O O Zr La O La", "tags": "000101000011010100011110011110011111011001010010000110010001110111100011112121111121212121212111112212112121222211122122222112111221221212221222111111111111111111111", "positions_angstrom": [[9.522, 5.212, 6.696], [1.116, 10.161, 7.906], [8.882, 2.516, 6.689], [1.37, -0.029, 12.253], [2.77, 6.05, 5.863], [8.545, 2.923, 12.753], [8.828, 3.955, 5.912], [6.67, 3.954, 9.262], [2.35, 8.626, 5.981], [1.227, 9.735, 6.317], [9.741, 5.304, 12.775], [10.1, 1.323, 14.768], [7.623, 1.512, 6.422], [4.355, 8.368, 10.243], [9.323, 7.994, 6.636], [3.407, 4.424, 9.449], [2.025, 3.406, 5.601], [4.542, 7.228, 9.146], [2.175, 1.933, 7.652], [2.676, 0.566, 11.632], [8.619, 1.153, 10.762], [0.179, 1.358, 9.346], [3.012, 2.1, 12.068], [5.944, 7.46, 8.328], [6.15, 8.318, 6.948], [3.97, 10.056, 12.14], [9.052, 5.7, 11.373], [9.408, 8.068, 9.688], [2.701, 0.574, 9.979], [8.635, 5.38, 8.063], [1.447, 2.0, 6.194], [8.405, 8.239, 13.022], [6.334, 2.277, 11.191], [7.463, 7.854, 11.804], [9.872, 3.736, 13.3], [2.307, 3.572, 12.046], [1.71, 0.561, 5.474], [4.296, 3.108, 9.704], [5.974, 8.432, 12.268], [3.375, 7.465, 6.432], [9.518, 6.581, 5.853], [7.703, 1.777, 11.912], [7.717, 8.217, 6.528], [4.301, 5.758, 9.779], [3.365, 7.484, 8.057], [2.111, 4.739, 6.577], [3.739, 6.021, 13.611], [8.258, 4.146, 9.039], [6.875, 0.624, 7.588], [3.033, 4.495, 7.873], [9.944, 7.774, 8.142], [7.363, 0.667, 12.996], [0.818, 3.318, 12.68], [5.924, 9.937, 7.04], [8.842, 2.826, 8.287], [10.001, 9.522, 10.061], [4.935, 7.755, 5.976], [0.576, 4.932, 7.076], [10.242, 9.147, 5.947], [9.943, 6.839, 10.612], [9.341, 0.419, 9.535], [5.819, 2.667, 9.705], [5.98, 1.523, 8.58], [7.856, 8.287, 10.257], [4.385, 8.474, 11.832], [8.997, 4.371, 10.445], [2.745, 6.23, 14.859], [1.67, 0.915, 8.804], [10.326, 1.927, 6.317], [8.086, 10.448, 8.433], [2.185, 4.185, 10.508], [3.601, 7.275, 12.531], [0.772, 8.564, 14.873], [5.348, 8.418, 20.45], [1.856, 4.492, 24.31], [3.659, 9.496, 20.2], [8.861, 5.937, 22.78], [5.174, 1.596, 14.568], [1.93, 8.401, 20.467], [10.727, 9.476, 20.383], [9.768, 3.914, 14.895], [1.925, 0.377, 20.636], [7.104, 2.102, 22.304], [1.936, 1.556, 18.863], [1.849, 2.049, 24.247], [3.696, 0.283, 18.594], [3.605, 3.345, 23.886], [8.735, 6.805, 16.608], [7.106, 3.352, 23.89], [10.758, 2.753, 18.532], [5.359, 9.743, 24.307], [3.584, 4.151, 20.228], [10.603, 7.344, 22.289], [10.61, 4.183, 20.12], [10.657, 0.195, 18.819], [5.348, 6.653, 17.015], [8.783, 6.653, 18.548], [5.263, 1.709, 18.662], [7.109, 10.071, 22.493], [8.862, 9.749, 24.304], [9.037, 1.43, 18.892], [3.609, 4.816, 22.495], [7.31, 8.082, 18.97], [6.952, 9.656, 20.233], [10.606, 10.071, 22.483], [5.842, 2.645, 17.084], [3.604, 2.094, 22.299], [8.884, 5.552, 20.67], [5.359, 0.686, 22.784], [10.609, 8.598, 23.873], [1.857, 0.683, 22.772], [10.598, 2.098, 22.293], [7.082, 5.428, 18.75], [5.513, 3.14, 20.069], [8.843, -0.027, 20.664], [8.857, 2.056, 24.256], [5.359, 5.934, 22.783], [8.706, 3.047, 20.049], [3.61, 8.597, 23.877], [7.119, 7.35, 22.298], [3.613, 7.343, 22.294], [3.611, 10.067, 22.486], [5.353, 4.495, 24.315], [5.345, 5.6, 20.691], [3.577, 5.516, 18.747], [1.858, 7.301, 24.242], [7.107, 0.593, 18.769], [0.327, 2.468, 16.232], [7.133, 4.349, 20.379], [8.869, 7.306, 24.255], [7.108, 4.822, 22.501], [1.855, 3.099, 20.392], [8.857, 0.69, 22.778], [1.858, 5.929, 22.776], [5.36, 6.892, 18.984], [5.352, 2.052, 24.26], [6.985, 9.995, 15.28], [5.364, 7.302, 24.253], [8.858, 4.5, 24.311], [10.608, 4.816, 22.49], [1.808, 5.544, 20.663], [7.114, 8.599, 23.883], [10.604, 3.346, 23.882], [1.86, 9.743, 24.297], [3.866, 4.56, 16.452], [1.584, 7.273, 17.146], [5.217, 5.833, 14.226], [5.328, 0.406, 20.643], [7.408, 1.943, 15.348], [8.915, 2.002, 17.048], [3.207, 4.637, 12.858], [7.526, 6.214, 11.643], [1.652, 4.029, 16.2], [6.587, 7.541, 15.386], [3.622, 8.091, 18.688], [5.542, 10.384, 13.944], [10.204, 7.94, 19.283], [10.053, 9.929, 13.537], [4.469, 8.961, 14.893], [10.575, 5.456, 18.606], [3.511, 2.884, 18.544], [1.8, 6.91, 19.047], [2.549, 9.155, 16.155], [1.719, 1.146, 16.846], [0.414, 6.213, 15.474]]}, "run_times": ["melt and quench of 2 cells with the learned potential PET-MAD, 64 runs (165 atoms): 2,070 to 5,464 s each on 4 vCPUs (AMD EPYC, Intel Xeon).", "r²SCAN relaxation, 128 runs (165 atoms): 116 to 907 s each on 16 vCPUs (AMD EPYC, Intel Xeon).", "HSE06 single point, 4 runs (165 atoms): 551 to 879 s each on 16 vCPUs (AMD EPYC, Intel Xeon)."]}